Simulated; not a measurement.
{"formula": "NaLiYb2F8", "space_group": "Cmcm", "property": "effective masses", "method": {"name": "r²SCAN without spin–orbit coupling or phonons, as the bare bands' conductivity masses, averaged over each edge's carriers at 300 K", "program": "The DFT code and BoltzTraP2 26.3.1"}, "notes": ["A carrier's mass is the harmonic mean over directions.", "The distance to the next band is the least at one k-point, among the states within 0.1 eV of the edge.", "A density-of-states mass is that of one band with both spins which would hold as many carriers.", "Spin–orbit coupling on its heavy atoms can change the masses markedly.", "The moments are held in their order, which a real crystal may have lost at 300 K. Another order, even of nearly the same energy, can halve or double a heavy mass.", "Values are capped at 50 mₑ. A heavier mass is only rough, and the interpolation's noise can make it far too light.", "Coordinates of k are in the reciprocal axes of the conventional cell.", "The remaining notes are on the crystal's structure and ground state.", "r²SCAN binds trivalent Yb too weakly, by about 0.6 eV for each Yb atom beyond its usual error, and divalent YbCl₂ by 0.4, in our tests against measurement. It also puts Yb's filled 4f levels too high, which narrows the gap of a compound of divalent Yb or closes it.", "Beside the open 4f shell of trivalent Ce, Eu or Yb, the gap in r²SCAN usually opens at the 4f levels, and was 4 to 8 times too narrow in our tests on five oxides.", "With spin–orbit coupling a gap in r²SCAN is usually too narrow, so it needn't be nearer the real one than the gap without.", "r²SCAN can choose the wrong magnetic order, or give one to a crystal that really has none."], "caution": "Some of these results are doubtful; see the notes after them.", "structure": {"cell": {"a": 10.312, "b": 8.193, "c": 6.941}, "sites": [["Na", "4c", 0, 0.3412, 0.25], ["Li", "4a", 0, 0, 0], ["Yb", "8g", 0.1873, 0.7368, 0.25], ["F", "4c", 0, 0.6099, 0.25], ["F", "4c", 0, 0.9141, 0.25], ["F", "8g", 0.2185, 0.4733, 0.25], ["F", "16h", 0.1375, 0.2004, 0.0507]], "relaxed_in": "r²SCAN", "starting_structure": "a measured one from the Crystallography Open Database"}, "values": {"electron_mass_mₑ": "over 50", "electron_masses_by_direction_mₑ": {"along a": "over 50", "along b": "over 50", "along c": "over 50"}, "electron_density_of_states_mass_mₑ": 22, "effective_density_of_conduction_states_at_300_K_per_cm3": 2.5e+21, "conduction_bottom_at": "Γ", "distance_to_the_next_conduction_band_of_its_spin_eV": 0.0, "distance_to_the_conduction_bottom_of_the_other_spin_eV": "over 5", "hole_mass_mₑ": "over 50", "hole_masses_by_direction_mₑ": {"along b": "over 50", "along c": "over 50", "along a": "over 50"}, "hole_density_of_states_mass_mₑ": 41, "effective_density_of_valence_states_at_300_K_per_cm3": 6.5e+21, "valence_top_at": "zone-boundary point k = (1, 0, 0)", "distance_to_the_next_valence_band_of_its_spin_eV": 0.0, "distance_to_the_valence_top_of_the_other_spin_eV": 1.0}, "ground_state": {"method": "r²SCAN", "program": "dft", "energy_above_hull_meV_per_atom": 15, "magnetic_order": "ferromagnetic", "kind_of_order_is_decided_in_this_method": false}, "notes_on_the_results": {"notes": ["Electrons, whose edge lies at Γ: 75 mₑ along a, 100 along b and 170 along c, with a harmonic mean of 100. Their density-of-states mass, that of one band with both spins which would hold as many carriers as all their valleys do, is 21.6 mₑ. At the edge's own wavevector, the next band of its spin lies 0.02 eV higher. Among the states within 0.1 eV of the edge, that vertical distance falls to zero. The other spin's edge lies about 5.40 eV higher.", "The valence band comes within 0.02 eV of its top at Γ too.", "Holes, whose edge lies at the zone-boundary point k = (1, 0, 0): 120 mₑ along b, 220 along c and 240 along a, with a harmonic mean of 170. Their band comes within 0.02 eV of that edge at Γ, where the gap counts as direct. Their density-of-states mass, that of one band with both spins which would hold as many carriers as all their valleys do, is 40.6 mₑ. Two bands of one spin meet at the edge. The other spin's edge lies about 1.00 eV lower.", "The gap of these bands, 1.14 eV, is well under HSE06's, 6.65, so their edges may be other states than the real ones, or have other shapes.", "A check of the slopes at some points suggests that the interpolation makes the electrons about 8% too heavy.", "A check of the slopes at some points suggests that the interpolation makes the holes about 11% too heavy.", "The remaining notes are on the crystal's structure and ground state.", "The magnetic order is undecided, since the lowest states are too close to rank with confidence."], "on_the_method": {"known_error": "We have no test on magnets or on bands as narrow as its electrons' and holes', whose masses depend strongly on the functional, and whose real carriers often hop as small polarons."}}, "run_times": {"this_property": ["r²SCAN single point with band energies, 7 runs (24 atoms, 160 k-points, spin-polarised): from 54 s (bands at 40 k-points) to 3.1 min (bands at 160 k-points) on 16 vCPUs (AMD EPYC), summing to 14 min.", "BoltzTraP2, band interpolation and Boltzmann transport (24 atoms, 16 bands, 42 irreducible k-points): 8 s on 4 vCPUs (AMD EPYC).", "Together these used 3.7 vCPU-hours."]}}